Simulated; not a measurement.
{"material": "amorphous Si₄₂La₃₄Al₂₄ oxide", "family": "silicate glasses and oxynitrides", "design": {"base": "Si", "second": "La", "second_percent": 34, "third": "Al", "third_percent": 24, "fourth": null, "fourth_percent": 0, "nitrogen": 0}, "nominal_atomic_percent": {"Al": 8.86, "La": 12.55, "O": 63.1, "Si": 15.5}, "method": "One cell of this glass, which learned potentials quenched from the melt and DFT then relaxed. One cell's values scatter about the glass's. Springs kept the hot anions from pairing. So fast a quench leaves more disorder than a real glass has, and the composition may really crystallise or unmix. VASP then calculated the cells in r²SCAN+rVV10 at one k-point, without spin. A cell counts as relaxed if no force is over 0.15 eV/Å. A learned potential proposes how the ions follow a strain or a field, and directions in which it slides are pinned. That can leave one cell's modulus a fifth too high. The moduli are Voigt's averages, an upper bound. Neighbours are counted within 1.32 times the cation's usual distance to its three nearest anions, and their means are over the cations. The mean bond length averages each kind of bond's median. The formation energy is from the elements' crystals and molecules, whose runs had their own cutoff and k-meshes, with no correction. The electrons' responses are plain r²SCAN's. The spectrum is of independent electrons on a finer mesh, with the empty bands raised by HSE06's shift. Tauc's line is fitted where α is 30,000 to 200,000 per cm, and no gap is given where it ends well below the cells' lowest transitions. The index is at 633 nm, from ε∞ in a finite field, with that spectrum's dispersion.", "check_against_measurements": {"summary": "Against measurements on dense films and bulk glasses of oxides and oxynitrides, this method's mean error, and its root-mean-square error in a change, were: density 1% low and 5% (45 cases); Young's modulus 18% low and 21% (29 cases); index 1% high and 3% (34 cases); dielectric constant κ 3% low and 37% (76 cases); Tauc gap 13% low and 23% (31 cases, and 1 with no value). Over amorphous materials of all sorts, they were 1% high and 2% for 50 bond lengths, and 1% high and 13% for 53 coordination numbers. No formation energy or thermal conductivity was compared.", "properties": {"density": {"bar": "met", "least_change_taken_as_resolved": "12%"}, "Young's modulus": {"bar": "missed, with an error in a change of 21% (23% among films), against a bar of 11% and 64% for predicting no change", "least_change_taken_as_resolved": "26%"}, "refractive index": {"bar": "missed, with an error in a change of 4.1% among films, against a bar of 3.5% and 19% for predicting no change", "least_change_taken_as_resolved": "7%"}, "dielectric constant κ": {"bar": "missed, with an error in a change of 37% (45% among films), against a bar of 15% and 90% for predicting no change", "least_change_taken_as_resolved": "57%"}, "Tauc gap": {"bar": "missed, with an error in a change of 23%, against a bar of 9% and 39% for predicting no change", "least_change_taken_as_resolved": "26%"}, "mean bond length": {"bar": "missed, with an error in a change of 2.7% among films, against a bar of 2% and 22% for predicting no change", "least_change_taken_as_resolved": "4%"}, "mean coordination number": {"bar": "missed, with an error in a change of 13% (15% among films), against a bar of 10% and 69% for predicting no change", "least_change_taken_as_resolved": "17%"}}}, "known_limit": "In the comparison with measurements, five of nine films with much La or Zr had a calculated κ of 1.6 to 1.8 times the measured one, though two of LaLuO₃ had a third too little. So a rise in κ that comes from adding either may not be real.", "atoms_in_the_cell": {"Al": 9, "La": 13, "O": 65, "Si": 16}, "density_g_per_cm3": 3.992, "youngs_modulus_gpa": 70.928, "mean_coordination": 5.079, "mean_bond_length_angstrom": 2.073, "formation_energy_ev_per_atom": -3.326, "static_dielectric_constant": 11.029, "refractive_index": 1.723, "tauc_gap_ev": 6.409, "bulk_modulus_gpa": 62.209, "shear_modulus_gpa": 27.072, "electronic_dielectric_constant": 2.919, "hse06_gap_between_levels_at_gamma_ev": 5.772, "failures": [], "structure_from_the_learned_potential": {"cubic_cell_side_angstrom": 11.41, "positions_angstrom": {"Al": [[4.083, 5.05, 2.946], [2.076, 0.587, 3.68], [7.795, 4.986, 7.832], [3.419, 4.442, 8.576], [1.891, 7.262, 6.871], [8.819, 11.261, 5.467], [4.113, 7.474, 1.928], [8.296, 7.627, 9.78], [4.87, 10.018, 10.468]], "La": [[7.076, 0.009, 2.013], [2.063, 3.97, 5.167], [3.181, 0.912, 7.072], [4.602, 1.707, 11.258], [2.3, 4.795, 0.374], [7.946, 8.476, 4.229], [9.959, 4.461, 11.398], [10.676, 10.292, 2.593], [0.103, 6.724, 3.078], [5.922, 5.412, 10.62], [5.991, 2.778, 5.581], [4.928, 6.414, 5.89], [10.755, 9.724, 8.081]], "O": [[0.963, 1.089, 2.421], [1.432, 8.164, 5.437], [2.735, 5.841, 6.379], [2.283, 4.972, 2.82], [10.169, 11.079, 9.662], [6.371, 1.859, 3.416], [9.37, 0.036, 0.886], [8.159, 1.436, 5.933], [2.49, 2.24, 0.509], [6.508, 10.618, 7.502], [5.528, 1.775, 7.659], [1.183, 10.505, 4.178], [0.288, 6.248, 0.359], [9.966, 7.74, 10.255], [3.224, 3.236, 7.317], [1.838, 4.952, 9.226], [9.153, 5.127, 6.733], [3.169, 8.132, 7.734], [10.59, 5.071, 9.388], [3.475, 9.936, 5.301], [4.745, 3.588, 2.031], [2.155, 1.623, 5.087], [7.714, 3.679, 9.147], [7.303, 7.605, 11.211], [9.515, 5.535, 2.321], [9.344, 2.06, 10.6], [0.532, 6.961, 7.955], [1.379, 10.366, 6.903], [4.185, 3.841, 10.105], [7.372, 0.99, 9.295], [0.877, 8.725, 10.725], [0.28, 3.358, 1.044], [10.129, 8.367, 3.955], [4.801, 0.671, 5.466], [5.378, 8.485, 1.299], [3.188, 9.956, 10.944], [4.445, 6.035, 8.624], [0.324, 4.441, 7.155], [5.722, 11.024, 0.201], [7.163, 4.242, 2.976], [3.671, 0.056, 3.155], [5.918, 10.143, 3.948], [8.781, 10.885, 3.814], [7.897, 9.185, 1.919], [3.028, 7.354, 10.369], [6.655, 8.112, 6.458], [0.237, 0.947, 11.348], [7.718, 4.94, 0.575], [2.527, 8.105, 1.411], [10.321, 2.981, 5.65], [8.632, 9.746, 6.325], [5.156, 8.531, 9.515], [7.606, 6.235, 9.029], [8.226, 8.932, 8.633], [4.798, 11.401, 9.262], [6.426, 4.8, 6.759], [4.298, 5.897, 1.112], [9.525, 2.205, 8.074], [4.378, 6.796, 3.523], [7.156, 6.814, 2.358], [11.193, 5.28, 4.838], [6.64, 2.305, 0.909], [4.419, 4.375, 4.612], [10.775, 8.375, 1.376], [10.325, 0.352, 6.326]], "Si": [[10.486, 4.566, 6.081], [6.936, 8.093, 1.274], [0.996, 1.905, 1.016], [0.444, 5.399, 8.491], [3.948, 7.569, 9.015], [6.1, 0.494, 8.392], [7.939, 5.389, 2.115], [9.652, 1.819, 6.53], [11.131, 7.738, 11.364], [4.561, 10.877, 4.399], [2.413, 8.604, 11.272], [6.235, 3.02, 2.312], [1.839, 9.732, 5.463], [8.414, 2.237, 9.255], [10.1, 0.592, 10.982], [7.369, 9.262, 7.305]]}}, "structure_relaxed_by_dft": {"cubic_cell_side_angstrom": 11.374, "positions_angstrom": {"Al": [[4.03, 5.07, 2.972], [2.086, 0.501, 3.651], [7.767, 4.997, 7.787], [3.295, 4.537, 8.407], [1.91, 7.172, 6.926], [8.834, 11.241, 5.45], [4.097, 7.482, 1.952], [8.249, 7.603, 9.755], [4.863, 10.02, 10.45]], "La": [[7.073, 0.037, 1.985], [2.033, 3.9, 5.191], [3.142, 0.844, 7.048], [4.602, 1.756, 11.09], [2.327, 4.764, 0.359], [7.952, 8.472, 4.212], [9.939, 4.406, 0.043], [10.643, 10.275, 2.583], [0.152, 6.705, 3.072], [5.908, 5.355, 10.554], [5.965, 2.764, 5.547], [4.918, 6.422, 5.906], [10.731, 9.528, 8.166]], "O": [[0.992, 1.0, 2.373], [1.606, 7.96, 5.378], [2.763, 5.646, 6.733], [2.231, 5.021, 2.861], [10.117, 11.028, 9.621], [6.312, 1.859, 3.366], [9.343, 0.085, 0.887], [8.133, 1.45, 5.908], [2.513, 2.207, 0.47], [6.471, 10.58, 7.439], [5.503, 1.795, 7.633], [1.229, 10.353, 4.141], [0.277, 6.217, 0.336], [9.933, 7.768, 10.194], [3.096, 3.112, 7.339], [1.75, 4.958, 9.259], [9.107, 5.196, 6.674], [3.189, 8.099, 7.72], [10.431, 5.105, 9.381], [3.502, 9.876, 5.328], [4.634, 3.587, 2.065], [2.129, 1.568, 5.038], [7.66, 3.667, 9.067], [7.277, 7.57, 11.188], [9.476, 5.497, 2.404], [9.321, 2.068, 10.536], [0.482, 6.954, 7.942], [1.324, 10.149, 6.861], [4.104, 3.898, 10.007], [7.383, 0.972, 9.213], [0.885, 8.682, 10.651], [0.315, 3.32, 1.068], [10.152, 8.359, 3.963], [4.802, 0.656, 5.457], [5.351, 8.493, 1.295], [3.178, 9.944, 10.907], [4.503, 6.056, 8.622], [0.259, 4.415, 7.195], [5.707, 11.049, 0.192], [7.063, 4.261, 2.978], [3.687, 11.36, 3.151], [5.949, 10.081, 3.963], [8.756, 10.861, 3.794], [7.883, 9.181, 1.893], [3.061, 7.339, 10.349], [6.659, 8.07, 6.411], [0.251, 0.945, 11.26], [7.72, 4.956, 0.589], [2.502, 8.094, 1.418], [10.266, 3.038, 5.569], [8.624, 9.731, 6.304], [5.188, 8.558, 9.491], [7.551, 6.231, 8.984], [8.19, 8.896, 8.599], [4.783, 11.372, 9.211], [6.407, 4.819, 6.689], [4.291, 5.9, 1.144], [9.529, 2.245, 8.01], [4.358, 6.806, 3.557], [7.129, 6.822, 2.383], [11.245, 5.326, 4.883], [6.563, 2.399, 0.852], [4.345, 4.38, 4.642], [10.744, 8.361, 1.356], [10.351, 0.411, 6.224]], "Si": [[10.448, 4.599, 6.063], [6.907, 8.081, 1.276], [1.024, 1.862, 0.99], [0.357, 5.393, 8.52], [3.996, 7.574, 9.007], [6.086, 0.496, 8.331], [7.904, 5.388, 2.139], [9.646, 1.852, 6.463], [11.095, 7.712, 11.313], [4.582, 10.807, 4.404], [2.415, 8.584, 11.236], [6.141, 3.044, 2.287], [1.875, 9.573, 5.432], [8.403, 2.242, 9.18], [10.068, 0.597, 10.922], [7.356, 9.239, 7.262]]}}, "run_times": ["melt and quench on the learned potential PET-MAD-S 1.6 (with VASP's single points, to correct its pressure), 6 runs (103 atoms): 8,447 to 18,039 s each on 4 vCPUs (AMD EPYC).", "r²SCAN+rVV10 relaxation in VASP, 6 runs (103 atoms): 518 to 877 s each on 16 vCPUs (AMD EPYC).", "r²SCAN response to a field in VASP, 4 runs (103 atoms): 1,556 to 2,896 s each on 16 vCPUs (AMD EPYC).", "r²SCAN+rVV10 force constants in VASP, 4 runs (103 atoms): 621 to 1,210 s each on 16 vCPUs (AMD EPYC).", "r²SCAN+rVV10 elastic constants in VASP, 6 runs (103 atoms): 1,532 to 3,199 s each on 16 vCPUs (AMD EPYC).", "HSE06 levels in VASP, 4 runs (103 atoms): 279 to 335 s each on 16 vCPUs (AMD EPYC).", "r²SCAN optical spectrum in VASP, 4 runs (103 atoms): 569 to 1,021 s each on 16 vCPUs (AMD EPYC, Intel Xeon)."]}